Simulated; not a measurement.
{"formula": "Cs4As2O7", "space_group": "C2", "property": "refractive index and optical absorption", "method": {"name": "r²SCAN by independent particles, moved to HSE06's gap, without excitons, local fields, phonons or spin–orbit coupling", "program": "dft", "known_error": "In our tests on 54 crystals with direct gaps over 1.2 eV, it missed the refractive index measured below the gap by 3% on average, while Abbe numbers were about a quarter too high, and absorption near the edge was often only half the measured."}, "notes": ["The remaining notes are on the crystal's structure and ground state.", "The gap in r²SCAN is typically 20 to 30% too narrow, by our tests."], "structure": {"cell": {"a": 10.954, "b": 6.898, "c": 7.782, "beta": 104.93}, "sites": [["Cs", "2a", 0, 0, 0], ["Cs", "2b", 0, 0.9925, 0.5], ["Cs", "4c", 0.1751, 0.4811, 0.7048], ["As", "4c", 0.1258, 0.4958, 0.1943], ["O", "2a", 0, 0.4411, 0], ["O", "4c", 0.081, 0.6921, 0.2893], ["O", "4c", 0.1239, 0.2951, 0.3152], ["O", "4c", 0.2419, 0.0291, 0.8702]], "relaxed_in": "r²SCAN", "starting_structure": "a guess, made by putting other elements into another crystal's structure, and relaxing or resizing it with learned potentials"}, "values": {"refractive_index_at_long_wavelengths": 1.67, "electronic_permittivity": 2.78, "refractive_index_at_589_nm": 1.69, "refractive_index_at_589_nm_by_polarisation": {"at 38° from c": 1.68, "along b": 1.69, "at 23° from a": 1.7}, "birefringence_at_long_wavelengths": 0.018, "birefringence_at_589_nm": 0.018, "abbe_number": 51, "onset_of_direct_absorption_at_1_per_μm_eV": 6.2, "onset_above_band_gap_eV": 0.7, "onset_of_direct_absorption_at_10_per_μm_eV": 6.57, "direct_absorption_at_589_nm_per_μm": 0, "efficiency_of_an_ideal_solar_cell_0.5_μm_thick_by_direct_absorption_percent": 0.0}, "ground_state": {"method": "r²SCAN", "program": "dft", "energy_above_hull_meV_per_atom": 0, "magnetic_order": "none"}, "notes_on_the_results": {"notes": ["Every transition is moved up by 1.10 eV, which makes the least direct gap 5.49 eV, as in HSE06. That is also its band gap.", "The transition across r²SCAN's least direct gap, at Γ, is weak: its Kane energy 2|p|²/m is 0.01 eV, as a mean over polarisations. The first transition at that point whose mean Kane energy is 1 eV or more lies 0.70 eV higher.", "Direct absorption that is under 1 per μm, but can still matter in a thick piece, begins at the least direct gap of 5.49 eV.", "Some polarisation reaches 1 per μm at 6.17 eV, and at 6.37 eV all of them do, a spread of 0.20 eV. The first polarisation lies at 30° from c and the last at 16° from a, 90° apart.", "Up to 12 eV, the mean ε₂, smoothed by 0.1 eV, has peaks of 3.2 at 7.3 eV and 2.1 at 8.0 eV.", "The onsets share the error of HSE06's gap. In our tests on crystals other than halides to which it gave 4 to 6 eV, HSE06 missed 14 measured band gaps by 0.4 eV on average, nearly always too narrow, and 28 edges of absorption by as much, either way."]}, "run_times": {"this_property": ["HSE06 single point with band energies (13 atoms, 18 k-points, bands at 5 k-points): 27 s on 16 vCPUs (Intel Xeon).", "r²SCAN single point with independent-particle optics (13 atoms, 72 k-points, 36-point k-mesh for the optics, 108 bands, k·p interpolation between the k-points): 1.7 min on 4 vCPUs (Intel Xeon).", "r²SCAN single point with independent-particle optics (13 atoms, 72 k-points, 1 k-point for the optics, 28 empty bands): 47 s on 4 vCPUs (Intel Xeon).", "Together these used 17 vCPU-minutes."]}}